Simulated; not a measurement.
{"formula": "V5Zn", "space_group": "Cmmm", "property": "optical response and colour of a metal", "method": {"name": "r²SCAN", "program": "dft", "known_error": "In our tests on 21 metals, its reflectance near 633 nm missed the measured one by 4 percentage points in the median, but by 19 to 28 in copper, TiN and AuAl₂, and in an earlier test by 38 in VN."}, "notes": ["The spectrum is that of independent particles, without local fields or spin–orbit coupling. The free electrons' damping isn't calculated, but taken as 0.1 eV. The transitions between bands are smeared by 0.1 eV, and their lifetimes, which would smooth peaks and dips, are left out.", "A reflectance is a flat surface's at normal incidence, and the colour is that of its mirror reflection in daylight. They and ε are means over polarisations. The film is free-standing and has that mean ε, and the sunlight is AM1.5G. The sphere is far smaller than the wavelength, and a value for a range is a mean over photon energy. The dip is the lowest clear local minimum from 390 to 750 nm, and its place is only rough.", "The lowest plasmon is taken as the first energy at which ε₁ rises through zero with an ε₂ under 2, or under 5 if that zero is sharp. The strongest peak of energy loss can lie far higher. Over 8 eV ε₁ often grazes zero, so the plasmon can be many eV wide, and another zero could have counted. Its energy hasn't been tested against measurement."], "values": {"unscreened_plasma_energy_of_free_electrons_eV": 5.24, "least_unscreened_plasma_energy_over_polarisations_eV": 3.12, "polarisation_of_plasmon_and_onset": "along a", "lowest_plasmon_eV": 11.86, "interband_onset_eV": null, "reflectance_percent": {"450 nm": 50, "550 nm": 52, "633 nm": 54, "650 nm": 55}, "permittivity_at_633_nm": {"ε1": 0.43, "ε2": 21}, "dip_in_reflectance": {"wavelength_nm": 430, "reflectance_percent": 49}, "interband_ε2": {"0.5 eV": 143, "0.75 eV": 55, "1 eV": 33, "1.25 eV": 22, "1.5 eV": 19, "2 eV": 20, "3 eV": 20, "5 eV": 8.1}, "colour_CIELAB": {"L*": 78, "a*": 0, "b*": 2, "C*": 2}, "sunlight_absorbed_by_an_opaque_piece_percent": 37, "daylight_through_a_10_nm_film_percent": 22, "width_of_hyperbolic_range_eV": 0.0, "absorption_of_a_small_sphere_in_water_um2_per_um3": {"400 to 700 nm": 12, "700 to 1350 nm": 5.4}, "mean_interband_ε2_from_800_to_2500_nm": 45}, "structure": {"cell": {"a": 3.071, "b": 4.003, "c": 12.988}, "sites": [["V", "2a", 0, 0, 0], ["V", "4k", 0, 0, 0.331], ["V", "4l", 0, 0.5, 0.1684], ["Zn", "2c", 0.5, 0, 0.5]], "relaxed_in": "r²SCAN", "starting_structure": "a guess, made by putting other elements into another crystal's structure, and relaxing or resizing it with learned potentials"}, "ground_state": {"method": "r²SCAN", "program": "dft", "energy_above_hull_meV_per_atom": 10, "magnetic_order": "none"}, "notes_on_the_results": {"notes": ["The free electrons' plasma energy is 5.24 eV (6.5 along a, 5.5 along b and 3.1 along c). The plasmon is given for light polarised along a, where the crystal conducts best. That polarisation's ε₁ first rises through zero at 1.77 eV, but with an ε₂ of 17 that is too damped to count as a plasmon. The lowest zero that is sharp, or has little loss, is the plasmon at 11.86 eV.", "Up to 8 eV, the mean ε₂ of the transitions between bands has local peaks of 28 at 3.4 eV and 6.4 at 6.8 eV. For light polarised along a, the ε₂ of the transitions between bands is already over 1 at 0.3 eV, the lowest energy that is looked at, so no onset is given. A clear window, in which it stays under 1 just above the plasmon, is looked for only where the plasmon lies under 5 eV.", "At 633 nm, by axis, ε is 3.0 + 19i along a, 2.4 + 23i along b and −4.2 + 20i along c. Depending on the polarisation, it reflects 50% along a, 54% along b and 58% along c, a contrast of 8 points.", "The absorption of a small sphere of it in water has no strong, clear peak between 0.5 and 5 eV, but rises to 45 μm² per μm³ by 5 eV. The sphere's plasmon needs ε₁ near −3.5 and a small ε₂.", "From 1.73 eV to 2.30 eV, ε₁ is negative for one polarisation and positive for another, and that is the widest of several such stretches. But to count as hyperbolic it has to be larger in size than ε₂ in both, and no such range is 0.05 eV wide. Within that stretch it comes nearest at 2.00 eV, where ε is 3.4 + 19i along a, 2.6 + 23i along b and −3.5 + 19i along c."]}, "run_times": {"this_property": ["r²SCAN single point with independent-particle optics (6 atoms, 864 k-points, 432-point k-mesh for the optics, 92 bands, k·p interpolation between the k-points): 2.2 min on 4 vCPUs (AMD EPYC)."]}}